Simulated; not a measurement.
{"formula": "Ag2In2TeS3", "space_group": "C2", "property": "Seebeck coefficient against doping and temperature", "of": {"carriers": "holes"}, "method": {"name": "Boltzmann equation at a constant relaxation time, on r²SCAN's bands with spin–orbit coupling and without rVV10", "program": "The DFT code and BoltzTraP2 26.3.1", "known_error": "In our tests on 18 doped crystals with gaps under 1 eV in r²SCAN, it missed 76 measured coefficients by 24 μV/K in the median, and nine in ten by under 100."}, "notes": ["BoltzTraP2 interpolated the bands from 261 k-points that symmetry leaves distinct, and misses further points near the edges by about 1 meV.", "Each mass is that of one parabolic band with as many holes and the same conductivity or Seebeck coefficient. Those are of the holes alone, and count the undoped crystal's own among them.", "The values without an axis are for grains of all orientations side by side. In so low a symmetry the axes are the conductivity's principal ones, which are found anew at each doping and temperature.", "While one sign of carrier conducts, the coefficient depends on how the relaxation time changes with energy, and not on its length. The second set of values has scattering in proportion to the density of states, which in doped crystals missed measurements by more, nearly always falling short, and sometimes had the wrong sign.", "Doping only moves the Fermi level in the static crystal's bands, which is crude at 10²¹ per cm³. Phonon drag and polarons are left out, and whether the crystal can be so doped or so heated isn't calculated.", "The remaining notes are on the crystal's structure and ground state.", "r²SCAN+rVV10 puts Cu's and Ag's filled d levels too high, so such a compound's gap is typically 0.6 to 1.1 eV too narrow, and can close."], "caution": "Some of these results are doubtful; see the notes after them.", "structure": {"cell": {"a": 13.012, "b": 5.93, "c": 6.091, "beta": 116.75}, "sites": [["Ag", "4c", 0.1423, 0, 0.8636], ["In", "4c", 0.1276, 0.4635, 0.3885], ["Te", "2a", 0, 0.7439, 0], ["S", "2b", 0, 0.2295, 0.5], ["S", "4c", 0.2488, 0.2185, 0.2667]], "relaxed_in": "r²SCAN+rVV10", "starting_structure": "a calculated one, made by putting other elements into a structure from the Materials Project or the Crystallography Open Database and relaxing it with the learned potential PET-OMat"}, "values": {"net_doping_per_cm3": [1e+18, 1e+19, 1e+20, 1e+21], "seebeck_coefficient_microvolt_per_K": {"300 K": [467, 279, 143, 77], "600 K": [638, 444, 264, 131], "900 K": [17, 512, 339, 170]}, "seebeck_coefficient_with_scattering_by_density_of_states_microvolt_per_K": {"300 K": [358, 170, 40, -11], "600 K": [446, 304, 126, 16], "900 K": [-461, 26, 200, 62]}, "seebeck_coefficient_by_axis_microvolt_per_K": {"best conducting": {"300 K": [438, 251, 122, 82], "600 K": [609, 415, 239, 128], "900 K": [20, 492, 319, 158]}, "second": {"300 K": [504, 314, 158, 76], "600 K": [653, 460, 274, 132], "900 K": [-3, 521, 348, 173]}, "third": {"300 K": [495, 306, 162, 74], "600 K": [666, 472, 289, 132], "900 K": [33, 528, 353, 177]}}, "conductivity_over_relaxation_time_1e18_per_ohm_m_s": {"300 K": [0.038, 0.36, 2.8, 18], "600 K": [0.023, 0.23, 2.1, 15], "900 K": [0.039, 0.16, 1.5, 12]}, "conductivity_over_relaxation_time_by_axis_1e18_per_ohm_m_s": {"best conducting": {"300 K": [0.062, 0.57, 3.7, 19], "600 K": [0.029, 0.28, 2.5, 15], "900 K": [0.043, 0.18, 1.6, 12]}, "second": {"300 K": [0.028, 0.28, 2.6, 17], "600 K": [0.021, 0.21, 2.0, 14], "900 K": [0.039, 0.15, 1.4, 12]}, "third": {"300 K": [0.025, 0.25, 2.2, 17], "600 K": [0.019, 0.19, 1.8, 14], "900 K": [0.035, 0.15, 1.4, 12]}}, "undoped_seebeck_coefficient_microvolt_per_K": {"600 K": -501, "900 K": -354}, "undoped_seebeck_coefficient_with_scattering_by_density_of_states_microvolt_per_K": {"600 K": -616, "900 K": -391}, "undoped_seebeck_coefficient_by_axis_microvolt_per_K": {"best conducting": {"600 K": -476, "900 K": -351}, "second": {"600 K": -520, "900 K": -360}, "third": {"600 K": -510, "900 K": -352}}, "undoped_conductivity_over_relaxation_time_1e18_per_ohm_m_s": {"600 K": 0.0029, "900 K": 0.069}, "undoped_conductivity_over_relaxation_time_by_axis_1e18_per_ohm_m_s": {"best conducting": {"600 K": 0.0032, "900 K": 0.075}, "second": {"600 K": 0.003, "900 K": 0.071}, "third": {"600 K": 0.0026, "900 K": 0.062}}, "undoped_carriers_of_each_sign_per_cm3": {"600 K": 1.4e+16, "900 K": 3.8e+17}, "fermi_level_below_the_valence_band_top_eV": {"300 K": [-0.07, -0.01, 0.07, 0.21], "600 K": [-0.23, -0.11, 0.01, 0.17], "900 K": [-0.43, -0.26, -0.08, 0.12]}, "conductivity_mass_in_electron_masses": {"300 K": [0.74, 0.77, 0.99, 1.6], "600 K": [1.2, 1.2, 1.4, 1.9], "900 K": [1.8, 1.8, 1.9, 2.4]}, "seebeck_mass_in_electron_masses": {"300 K": [0.81, 0.86, 1.2, 2.7], "600 K": [1.6, 1.6, 1.8, 2.5], "900 K": [2.1, 2.1, 2.2, 2.4]}, "highest_power_factor_over_relaxation_time_1e10_W_per_m_K2_s": {"300 K": 11, "600 K": 25, "900 K": 34}, "doping_at_that_power_factor_per_cm3": {"300 K": 1e+21, "600 K": 1e+21, "900 K": 1e+21}, "seebeck_coefficient_at_that_power_factor_microvolt_per_K": {"300 K": 77, "600 K": 133, "900 K": 170}, "with_a_coefficient_of_at_least_100_microvolt_per_K": {"highest_power_factor_over_relaxation_time_1e10_W_per_m_K2_s": {"300 K": 8.2}, "doping_at_that_power_factor_per_cm3": {"300 K": 4e+20}, "seebeck_coefficient_at_that_power_factor_microvolt_per_K": {"300 K": 101}}, "gap_of_these_bands_eV": 0.74}, "ground_state": {"method": "r²SCAN+rVV10", "program": "dft", "energy_above_hull_meV_per_atom": 43, "magnetic_order": "none"}, "notes_on_the_results": {"notes": ["The undoped crystal's own electrons and holes change the coefficient by 10 μV/K or more up to 10¹⁹ per cm³ at 900 K, and the second set's often at heavier doping and lower temperature too. Those values hang on the gap, and on giving electrons and holes the same relaxation time. r²SCAN usually makes a gap too narrow. HSE06 gives these bands a gap of 1.29 eV.", "The bands have a gap of 0.74 eV, against a gap of 0.76 eV without spin–orbit coupling.", "Within 0.3 eV of their top, the valence bands have maxima at Γ (one valley), at Γ (one valley, 0.13 eV lower) and at the zone-boundary point k = (0.5, 0.5, −0.5) (2 valleys, 0.24 eV lower). Here k is in the reciprocal axes of the conventional cell. Valleys with a barrier of under 15 meV between them count as one.", "The undoped values hang on the gap, and the coefficient above all on the assumption that electrons and holes have the same relaxation time. At 600 K they hold only for a perfect crystal, since a real one's defects can outnumber so few carriers. At 300 K the gap is too wide for the sums to give them.", "The highest power factor is sought among the dopings of 10¹⁷ to 10²¹ per cm³ that give the coefficient the carriers' own sign, and leave the Fermi level within 0.5 eV of the gap. At 300 and 900 K it is still rising at one of those limits. At 300 K its coefficient is under 100 μV/K in size, so the carriers' own conduction of heat would leave a poor thermoelectric."]}, "run_times": {"this_property": ["r²SCAN single point, 2 runs (8 atoms): 10 s (48 k-points) and 23 s (200 k-points) on 4 vCPUs (AMD EPYC).", "r²SCAN single point with band energies (8 atoms, 120 k-points, bands at 194 k-points): 15 s on 16 vCPUs (AMD EPYC).", "r²SCAN single point with band energies (8 atoms, 120 k-points, bands at 5 k-points): 16 s on 4 vCPUs (AMD EPYC).", "r²SCAN+SOC single point with band energies, 4 runs (8 atoms, 96 k-points): from 29 s (bands at 58 k-points) to 60 s (bands at 91 k-points) on 16 vCPUs (AMD EPYC), summing to 2.5 min.", "BoltzTraP2, band interpolation and Boltzmann transport (8 atoms, 10 bands, 261 irreducible k-points): 16 s on 4 vCPUs (Intel Xeon).", "BoltzTraP2, band interpolation and search for valleys (8 atoms, 10 bands, 261 irreducible k-points): 15 s on 4 vCPUs (Intel Xeon).", "Together these used 50 vCPU-minutes."]}}